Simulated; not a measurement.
{"formula": "ThGe2", "space_group": "Cmmm", "property": "orbital make-up of the electronic states", "method": {"name": "r²SCAN, with Löwdin's projections of the states", "program": "our DFT code", "known_error": "In our tests on 61 crystals, our DFT code and VASP agreed within 0.05 eV on a centre and 1 point on a share nine times in ten, but another choice of orbitals often changes a share by 10 to 60% of itself, and typically moves a centre by 0.1 eV, or by 0.3 for an early metal's d and 0.7 for a metal's p."}, "notes": ["Our DFT code projects the states on free atoms' orbitals, made orthogonal by Löwdin's method, and our own script averages over energy, so counts and shares are approximate.", "A shell's centre is the mean energy of the middle 80% of its filled states, over all its element's atoms, and its marks are the means around their 10% and 90% points. Its count includes its share of the bonds, so a formally empty shell has one too.", "Energies are from the Fermi level, and states are counted down to −12 eV, or −17 for Th 6d, Ge 4s and Ge 4p. A shell may have gaps between its marks, so its centre is a mean and needn't be a level. Weight in a distant band can pull a mark far out, and the centre too.", "Densities of states are of both spins, and are converged to about 5%, except beside narrow peaks and in dips. Those at the Fermi level are averaged over about 0.1 eV, so beside a steep edge they take in its tail.", "The rest of the states lies in shells that aren't named, such as most elements' outer s, or in no orbital, as between the atoms. Most metals' empty p shells aren't projected on, so their neighbours' counts and shares take in part of that weight.", "The d shell of Th is wide enough to take in part of the neighbours' states, so its weight in the filled states and at the Fermi level can be too high.", "The f shell of Th is empty in the free atom, so its count is mixed in from other states, and its weight in the filled states and at the Fermi level depends much on the projection.", "These states are calculated without spin–orbit coupling, which would split Th 5f and Th 6d."], "caution": "The crystal's structure or ground state is in some doubt; see the notes after the results.", "values": {"filled_shells": {"Th 6d": {"electrons_per_atom": 2.8, "centre_eV": -2.89, "lower_mark_eV": -8.4, "upper_mark_eV": -0.9}, "Th 5f": {"electrons_per_atom": 0.5, "centre_eV": -1.62, "lower_mark_eV": -5.5, "upper_mark_eV": -0.3}, "Ge 4s": {"electrons_per_atom": 1.3, "centre_eV": -8.32, "lower_mark_eV": -10.6, "upper_mark_eV": -4.5}, "Ge 4p": {"electrons_per_atom": 2.6, "centre_eV": -2.61, "lower_mark_eV": -6.5, "upper_mark_eV": -0.9}}, "states_at_the_fermi_level_per_eV_per_atom": 0.32, "mean_states_per_eV_per_atom_in_ranges_from_the_fermi_level": {"−1.5 to 0 eV": 0.56, "−0.3 to 0 eV": 0.3, "0 to 0.3 eV": 0.42, "0 to 1.5 eV": 0.59}, "shares_at_the_fermi_level_percent": {"Ge 4p": 40, "Th 6d": 30, "Th 5f": 22, "Ge 4s": 5, "the rest": 4}, "states_at_the_fermi_level_per_eV_per_atom_of_its_element": {"Th 6d": 0.28, "Th 5f": 0.21, "Ge 4s": 0.023, "Ge 4p": 0.19}}, "structure": {"cell": {"a": 4.013, "b": 16.927, "c": 4.153}, "sites": [["Th", "4i", 0, 0.3633, 0], ["Ge", "2a", 0, 0, 0], ["Ge", "2c", 0.5, 0, 0.5], ["Ge", "4j", 0, 0.2037, 0.5]], "relaxed_in": "r²SCAN", "starting_structure": "a calculated one from the Materials Project"}, "ground_state": {"method": "r²SCAN", "program": "our DFT code", "energy_above_hull_meV_per_atom": 0, "magnetic_order": "none"}, "notes_on_the_results": {"notes": ["Within 1.5 eV of the Fermi level the density of states, per eV and atom and averaged over about 0.1 eV, is highest (0.90) at −1.10 eV. Within 1.5 eV of the Fermi level it is lowest (0.28) at −0.05 eV.", "The remaining notes are on the crystal's structure and ground state.", "Learned potentials relaxed some other structures of this formula and put them higher, and DFT didn't calculate them, so one may still be lower."]}, "run_times": {"this_property": ["Our DFT code, r²SCAN single point with density of states (6 atoms, 9×9×9 k-mesh, 4,624-point k-mesh for the density of states): 29 s on 16 vCPUs (AMD EPYC)."]}}